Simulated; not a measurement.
{"formula": "Y3Ga5O12", "space_group": "Ia-3d", "property": "point defect", "of": {"defect": "interstitial H"}, "method": {"name": "r²SCAN supercell at one k-point, searched from several starting structures in PBEsol, corrected for its size, and set against HSE06's band edges", "program": "VASP 6.6.1, with our DFT code for the band edges and the permittivity, and pydefect 0.10.1 for the correction", "known_error": "Hydrogen's levels were 0.07 eV from measured ones on average in eight semiconductors, though in wide gaps it came out deep where a shallow state is also seen; formation energies were 0.5 eV off for Schottky and Frenkel pairs, nearly all in halides, and a like calculation of neutral oxygen vacancies was 0.8 eV off."}, "notes": ["Charges from +1 to −1 were calculated, in a supercell of 80 atoms whose images lie 10.6 Å apart. There, at one mean-value k-point, away from Γ, VASP relaxed ten defect structures with PBEsol, and then, with r²SCAN, the best at each charge that the defect held. A relaxation stops, often at its first step in the second functional, once it is predicted to gain under 4 meV more in the first or 8 meV in the second, and that gain is counted. One that runs out of steps may have up to 50 meV left. The size correction (after Kumagai and Oba) uses a static permittivity of 12.5.", "Only its likeliest places were calculated, so a lower one may have been missed. Only the nearest neighbours are listed, so longer bonds may be left out. HSE06 often makes so wide a gap too narrow, by a few tenths of an eV or, in the widest, by over 2 eV, so levels may lie further from one edge or both than is given, and one just inside the true gap may be missed. The edges' error also passes into the formation energies of charged states, and of those with a shallow or localised carrier.", "The remaining notes are on the crystal's structure and ground state.", "The gap in r²SCAN is typically 20 to 30% too narrow, by our tests."], "structure": {"cell": {"a": 12.282}, "sites": [["Y", "24c", 0.125, 0, 0.25], ["Ga", "16a", 0, 0, 0], ["Ga", "24d", 0.375, 0, 0.25], ["O", "96h", 0.0276, 0.0552, 0.6499]], "relaxed_in": "r²SCAN", "starting_structure": "a measured one from the Crystallography Open Database"}, "values": {"host_band_gap_eV": 5.35, "stable_charges": [1, -1], "transition_levels": [{"charges": "+1/-1", "above_valence_band_eV": 4.38, "below_conduction_band_eV": 0.97}], "formation_energy_with_fermi_level_at_valence_band_top_eV": {"+1": -2.06, "-1": 6.7}, "formation_energy_with_fermi_level_in_mid_gap_eV": 0.62, "growth_for_these_energies": {"favours_the_defect": "most", "chemical_potentials_from_elements_at_0_K_eV": {"H": -0.71}, "in_equilibrium_with": ["H₂ gas at 1000 K and 1 bar"]}}, "ground_state": {"method": "r²SCAN", "program": "our DFT code", "energy_above_hull_meV_per_atom": 0, "magnetic_order": "none"}, "notes_on_the_results": {"notes": ["Aligned by the mean electrostatic potential, HSE06's valence-band top lies 0.77 eV below r²SCAN's, and its conduction-band bottom 0.32 eV above r²SCAN's, whose gap is 4.25 eV with the supercell's settings. Unless it is said below, a deep level stays put while those edges move, so its depth changes by that edge's shift.", "The level (+1/−1) takes more than one electron at once (negative U), and there the charge 0 lies 0.94 eV higher by a hydrogen-like estimate.", "At a charge of +1, it has 1 O at 1.05 Å. At a charge of −1, it has 2 Ga at 1.72 Å.", "H₂ is taken as no richer than at 1000 K and 1 bar, and all else is at 0 K. Steam and hydrogen's other gaseous compounds are counted only as solids at 0 K, so in a crystal that hydrogen reduces easily the true formation energy is higher. With the Fermi level less than 2.06 eV above the valence-band top its energy is below zero, so it would form until it had pushed the Fermi level back."]}, "run_times": {"this_property": ["Our DFT code, r²SCAN single point (80 atoms, 3×3×3 k-mesh): 10 s on 16 vCPUs (AMD EPYC).", "Our DFT code, HSE06 single point (80 atoms, 2×2×2 k-mesh): 2.6 min on 32 vCPUs (AMD EPYC).", "Our DFT code, r²SCAN single point with band energies (80 atoms, 3×3×3 k-mesh, bands at 4 k-points): 16 s on 16 vCPUs (AMD EPYC).", "Our DFT code, r²SCAN DFPT Γ-point phonons, permittivity and Born charges with their ground state (80 atoms, 3×3×3 k-mesh, further k-points of its own for the field's response): 7.0 min on 16 vCPUs (AMD EPYC).", "pydefect, finite-size charge corrections, 13 runs: 2 to 3 s each on 4 vCPUs, summing to 29 s.", "Its runs, timed or not, include those on the perfect crystal, and any on an element, but not those behind its hull of competing phases."]}}